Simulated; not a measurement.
{"formula": "ZnF2·2H2O", "space_group": "C2/m", "property": "refractive index and optical absorption", "method": {"name": "r²SCAN+rVV10 by independent particles, moved to HSE06's gap, without excitons, local fields, phonons or spin–orbit coupling", "program": "dft", "known_error": "In our tests on 54 crystals with direct gaps over 1.2 eV, it missed the refractive index measured below the gap by 3% on average, while Abbe numbers were about a quarter too high, and absorption near the edge was often only half the measured."}, "notes": ["Local fields would lower the index and the absorption most for light polarised perpendicular to its chains.", "The onsets share the error of HSE06's gap. In our tests on 19 crystals other than halides to which it gave over 6 eV, HSE06 missed the measured gap, mostly an edge of absorption, by 0.65 eV on average, and was usually too narrow.", "The remaining notes are on the crystal's structure and ground state.", "The gap in r²SCAN+rVV10 is typically 20 to 30% too narrow, by our tests."], "values": {"refractive_index_at_long_wavelengths": 1.49, "electronic_permittivity": 2.21, "refractive_index_at_589_nm": 1.5, "refractive_index_at_589_nm_by_polarisation": {"at 35° from c": 1.46, "along b": 1.51, "at 46° from a": 1.52}, "birefringence_at_long_wavelengths": 0.068, "birefringence_at_589_nm": 0.068, "abbe_number": 94, "onset_of_direct_absorption_at_1_per_μm_eV": 7.13, "onset_above_band_gap_eV": 0.37, "onset_of_direct_absorption_at_10_per_μm_eV": 8.79, "direct_absorption_at_589_nm_per_μm": 0, "efficiency_of_an_ideal_solar_cell_0.5_μm_thick_by_direct_absorption_percent": 0.0}, "structure": {"cell": {"a": 6.279, "b": 7.591, "c": 3.101, "beta": 101.32}, "sites": [["Zn", "2a", 0, 0, 0], ["O", "4g", 0, 0.264, 0], ["H", "8j", 0.1049, 0.3394, 0.1903], ["F", "4i", 0.2235, 0, 0.5758]], "relaxed_in": "r²SCAN+rVV10", "starting_structure": "a calculated one, made by putting other elements into a structure from the Materials Project or the Crystallography Open Database and relaxing it with the learned potential PET-OMat"}, "ground_state": {"method": "r²SCAN+rVV10", "program": "dft", "energy_above_hull_meV_per_atom": 2, "magnetic_order": "none"}, "notes_on_the_results": {"notes": ["Every transition is moved up by 1.65 eV, which makes the least direct gap 6.89 eV, as in HSE06. The band gap in HSE06 is 6.75 eV, and without phonons nothing is absorbed between the two.", "The transition across r²SCAN+rVV10's least direct gap, at Γ, is forbidden or nearly so: its Kane energy 2|p|²/m is under 0.01 eV. The first transition at that point whose mean Kane energy is 1 eV or more lies 0.17 eV higher.", "Some polarisation reaches 1 per μm at 7.07 eV, and at 8.00 eV all of them do, a spread of 0.93 eV. The first polarisation lies at 39° from c and the last at 49° from a, 88° apart.", "Up to 14 eV, the mean ε₂, smoothed by 0.1 eV, has a peak of 1.4 at 11.7 eV."]}, "run_times": {"this_property": ["HSE06 single point with band energies (9 atoms, 81 k-points, bands at 5 k-points): 5 s on 16 vCPUs (Intel Xeon).", "r²SCAN+rVV10 single point with independent-particle optics (9 atoms, 216 k-points, 108-point k-mesh for the optics, 42 bands, k·p interpolation between the k-points): 23 s on 4 vCPUs (AMD EPYC).", "r²SCAN+rVV10 single point with independent-particle optics (9 atoms, 216 k-points, 1 k-point for the optics, 15 empty bands): 8 s on 4 vCPUs (AMD EPYC).", "Together these used 3.4 vCPU-minutes."]}}